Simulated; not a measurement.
{"material": "amorphous In₅₅Zn₂₄Zr₂₁ oxide", "nominal_atomic_percent": {"In": 22.13, "O": 59.76, "Zn": 9.66, "Zr": 8.45}, "how_its_cells_were_made": "The learned potential PET-MAD-S 1.6 cooled 6 melts of about 99 atoms (starting temperature 3500 to 4100 K) at 78 to 90 K/ps, with its pressure corrected to DFT's, to 45% of their starting temperature, and then to 300 K in a few ps. VASP, in r²SCAN+rVV10 without spin, then relaxed each glass's atoms and volume at 0 K. Springs kept the hot anions from pairing. So fast a quench leaves more disorder than a real glass has, and the composition may really crystallise or unmix.", "cell": "Number 2 of 6. One cell's values scatter about the glass's.", "atoms_in_the_cell": {"In": 22, "O": 60, "Zn": 9, "Zr": 9}, "structure": {"method": "A learned potential's quench, last relaxed in r²SCAN+rVV10 by our DFT code.", "cubic_cell_side_angstrom": 10.809, "positions_angstrom": {"In": [[4.47, 1.2, 6.9], [5.73, 5.17, 2.5], [3.31, 9.84, 0.95], [2.64, 7.01, 9.1], [8.22, 1.5, 5.72], [3.85, 3.86, 9.25], [8.71, 6.83, 0.95], [8.17, 8.22, 8.44], [0.49, 8.95, 3.23], [0.59, 5.24, 3.43], [6.42, 9.48, 5.39], [8.27, 9.67, 2.51], [8.7, 1.54, 0.82], [1.58, 1.38, 9.48], [0.32, 1.67, 3.28], [5.53, 1.13, 10.49], [3.48, 7.67, 3.61], [3.28, 2.81, 1.52], [0.14, 9.3, 10.66], [5.45, 6.46, 7.8], [6.96, 4.05, 10.37], [8.62, 3.99, 3.09]], "O": [[6.76, 5.72, 0.79], [10.4, 2.35, 9.85], [6.43, 7.53, 9.38], [9.29, 10.78, 6.7], [9.54, 7.7, 9.94], [7.41, 5.64, 3.69], [9.84, 5.25, 1.8], [1.63, 0.06, 0.28], [9.44, 7.54, 6.88], [7.59, 10.19, 8.66], [10.17, 2.65, 1.74], [1.56, 4.8, 5.35], [3.82, 5.77, 10.52], [1.01, 5.69, 10.38], [1.49, 7.09, 2.87], [7.31, 0.25, 4.26], [9.37, 2.55, 7.24], [1.95, 8.14, 0.03], [7.34, 3.04, 1.77], [10.28, 3.56, 4.31], [10.06, 10.72, 3.11], [2.14, 3.11, 10.52], [5.32, 10.13, 6.99], [9.03, 4.74, 9.97], [1.46, 2.06, 7.45], [2.33, 2.0, 3.29], [5.28, 5.61, 5.81], [7.23, 2.96, 4.52], [2.61, 7.27, 5.6], [7.12, 0.42, 1.63], [4.96, 9.96, 10.43], [10.77, 5.07, 7.44], [5.96, 4.43, 8.44], [4.79, 1.13, 4.58], [0.27, 10.64, 8.56], [4.11, 7.94, 1.5], [0.5, 9.04, 5.4], [4.09, 8.06, 8.09], [3.93, 1.64, 8.92], [2.76, 10.67, 6.17], [7.94, 4.97, 6.59], [4.45, 0.96, 1.64], [7.27, 8.18, 1.55], [5.03, 3.21, 0.1], [1.68, 4.43, 1.8], [6.55, 1.95, 6.99], [9.4, 10.7, 10.59], [4.6, 9.03, 4.59], [0.25, 1.41, 5.34], [1.0, 7.63, 8.03], [4.15, 3.23, 6.22], [3.8, 5.76, 2.83], [10.02, 8.47, 1.68], [8.12, 8.53, 4.4], [2.43, 9.67, 2.96], [7.48, 1.95, 9.88], [10.1, 6.43, 4.7], [3.27, 5.35, 7.93], [6.88, 7.73, 6.64], [4.85, 3.33, 2.98]], "Zn": [[3.38, 10.76, 4.15], [8.98, 4.28, 8.09], [5.76, 7.75, 0.44], [5.55, 9.37, 8.74], [9.38, 9.16, 5.7], [3.36, 5.29, 5.97], [10.57, 6.34, 9.03], [3.6, 2.84, 4.46], [3.62, 8.87, 6.4]], "Zr": [[0.12, 3.97, 0.22], [6.09, 1.58, 3.03], [2.53, 6.33, 1.1], [0.38, 3.31, 6.35], [0.81, 0.01, 6.61], [9.03, 0.76, 8.74], [0.68, 6.83, 6.24], [8.13, 6.58, 5.35], [6.24, 3.83, 6.31]]}}, "density": {"method": "The volume that VASP's r²SCAN+rVV10 gave after the learned potential's quench.", "known_error": "It was 4% from the measured density (root mean square) in 45 oxide glasses and dense films.", "g_per_cm3": 6.44}, "thermal_conductivity": {"method": "Calculated by the harmonic theory of Allen and Feldman, in r²SCAN+rVV10 without spin, by our plane-wave PAW DFT code. That relaxed the cell's atoms again at its volume, to 0.003 eV/Å, and found its force constants by perturbation theory, at 500 eV and Γ. They were interpolated to 4×4×4 wavevectors, with the long-ranged forces of the Born charges. A mode's diffusivity sums its couplings to the others by the heat flux, and we gave that sum's delta function a Gaussian's standard deviation of 1 meV, which is four spacings of the lower half of the modes. The modes have Bose–Einstein statistics, and the structure is frozen at every temperature. Anharmonicity, the long free paths of sound waves, any electrons' heat and a film's interfaces are left out.", "known_error": "It usually reads low, and it failed its check on films. For about 55 bulk oxide glasses at room temperature, it gave a median 0.8 of the measured value, and 0.65 to 1.1 for eight in ten. About a quarter of those were measured as diffusivities, which we multiplied by our own heat capacities. For 19 oxide and nitride films the median was 0.8 too, but that range was 0.5 to 1.6, and it predicted the changes between one laboratory's films no better than assuming none. In–Zn and In–Ga–Zn oxides read 0.45 to 0.75, and no oxide of Hf or Zr could be checked. Other temperatures are nearly unchecked, and the cold values can be much lower still, as Si₃N₄'s was at 100 K.", "at_300_k_w_per_m_k": 0.864, "along_x_y_and_z_at_300_k_w_per_m_k": [0.845, 0.869, 0.878], "by_temperature_w_per_m_k": {"100 K": 0.463, "150 K": 0.624, "200 K": 0.736, "250 K": 0.812, "300 K": 0.864, "400 K": 0.926, "500 K": 0.959, "600 K": 0.979}}, "dielectric_response": {"method": "Perturbation theory in r²SCAN+rVV10 by our DFT code, on a shifted 2×2×2 mesh, with the ions' part from the harmonic modes at Γ. One soft mode can dominate that part in a cell.", "known_error": "These weren't themselves checked against measurements. In 356 oxide cells both constants were a median 2% above those of a method in VASP, whose static constant erred by about 25% against measured oxides. That one was 1.6 to 1.8 times too high for five of nine films with much La or Zr, and only 0.4 to 0.6 of the four highest measured constants, those of Nb₂O₅, SrTa₂O₆, LaLuO₃ and a bismuth borate.", "electronic_dielectric_constant": 4.52, "static_dielectric_constant": 21.0, "mean_born_charges_e": {"In": 3.33, "O": -2.29, "Zn": 2.17, "Zr": 4.97}}, "run_times": ["r²SCAN+rVV10 relaxation, perturbation theory with a field and Allen–Feldman sums in our DFT code (100 atoms): 613 s on 16 vCPUs (AMD EPYC)."]}